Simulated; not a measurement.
{"formula": "Li3CeTe3", "space_group": "R-3", "property": "magnetic ground state among collinear orders", "method": {"name": "r²SCAN+rVV10", "program": "dft", "known_error": "On compounds of Ce, Yb and the actinides in our tests, it told rightly whether a magnet has a net moment or is an antiferromagnet in 29 of 41, and gave moments to 30 of 43 that have no magnetic order. Its competing phases and elements may have used any of our builds. Put on one zero, their energies agreed within 0.13 meV per atom in nine of ten, but about one magnetic run in fifty ended in another state."}, "notes": ["The moments are spins alone, and a site's is that within a sphere whose radius is about 0.4 of its atom's shortest bond.", "The values with spin–orbit coupling rest on a further run, with no atom moved and the spins started along c. All the others leave it out. A small change in Ce's spin doesn't show that the coupling matters little.", "r²SCAN leaves the 4f electron of trivalent Ce at the Fermi level, which can make an insulator a metal. A partly filled 4f shell has several states in r²SCAN, and a calculation can end in one that is up to 0.1 eV per atom above the lowest.", "The moment on Ce is the spin alone, without the orbital moment, which opposes the spin and is usually larger."], "caution": "Some of these results are doubtful; see the notes after them.", "values": {"magnetic_order": "antiferromagnetic", "kind_of_order_is_decided_in_this_method": true, "net_moment_μB_per_formula_unit": 0.0, "site_moments_μB": {"Ce": [1.04, -1.04]}, "with_spin_orbit": {"sizes_of_spin_moments_μB": {"Ce": 1.03}}, "without_it_on_the_same_k_points": {"sizes_of_spin_moments_μB": {"Ce": 1.04}}, "list_of_orders": [{"order": "spins opposed in all of the Ce–Ce pairs at 4.59 Å and none at 7.36 Å", "energy_meV_per_magnetic_atom": -285}, {"order": "the ground state's order (spins opposed in all of the Ce–Ce pairs at 4.59 Å and all at 7.36 Å)", "energy_meV_per_magnetic_atom": -285}, {"order": "spins opposed in 2/3 of the Ce–Ce pairs at 4.59 Å and none at 7.36 Å", "energy_meV_per_magnetic_atom": -284}, {"order": "spins opposed in 2/3 of the Ce–Ce pairs at 4.59 Å and all at 7.36 Å", "energy_meV_per_magnetic_atom": -284}, {"order": "parallel spins", "energy_meV_per_magnetic_atom": 0}]}, "structure": {"cell": {"a": 7.962, "c": 22.184}, "sites": [["Li", "18f", 0.0055, 0.3181, 0.1227], ["Ce", "6c", 0, 0, 0.334], ["Te", "18f", 0.0028, 0.3509, 0.9164]], "relaxed_in": "r²SCAN+rVV10", "starting_structure": "a calculated one from the Alexandria database"}, "ground_state": {"method": "r²SCAN+rVV10", "program": "dft", "energy_above_hull_meV_per_atom": 26}, "notes_on_the_results": {"notes": ["By their coarse meshes of k-points, the list's energies can be several meV off.", "Spins are opposed in all of the Ce–Ce pairs at 4.60 Å. The spins form alternating (101) layers, 2.2 to 4.4 Å apart.", "This is the lowest state found from 13 collinear starts. The list's distances and energies, per Ce, are from rougher runs with fewer k-points, on the structure relaxed from parallel spins. With the two compared states relaxed and with the full k-points, this state lies 1.1 meV per Ce below parallel spins. The list leaves out further states, from −284 up. In the list, the state at 0 is a metal.", "The starting structure's symmetry leaves electrons in a partly filled degenerate level, which this order's lower symmetry splits. Parallel spins weren't found with the same distortion, so the small difference between the two may hold more than a coupling of the spins.", "Spin–orbit coupling, which the search of orders leaves out, splits an f shell's levels by itself, so the real crystal may gain nothing by distorting.", "The list's differences are far larger than the final runs', so its states probably have other fillings of the orbitals, and those differences aren't couplings of the spins.", "Beside the open 4f shell of trivalent Ce, the gap in r²SCAN+rVV10 usually opens at the 4f levels, and one of this size was typically a third of HSE06's in our tests."]}}